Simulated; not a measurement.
{"formula": "ScMnCu4", "space_group": "F-43m", "property": "magnetic ground state among collinear orders", "method": {"name": "r²SCAN", "program": "dft", "known_error": "On metals of V to Ni other than oxides and halides in our tests, it told rightly whether a magnet has a net moment or is an antiferromagnet in 82 of 96, made strong magnets' net moments 14% too large on average, and gave moments to 13 of 22 that have no magnetic order. Its competing phases and elements may have used any of our builds. Put on one zero, their energies agreed within 0.13 meV per atom in nine of ten, but about one magnetic run in fifty ended in another state."}, "notes": ["The moments are spins alone, and a site's is that within a sphere whose radius is about 0.4 of its atom's shortest bond.", "Moments that are too large can reverse the polarisation's sign, as they do in iron.", "In our tests r²SCAN made most magnetic metals' net moments too large, a few by over half. A weak moment can be several times too large, and even a large one may not be real."], "caution": "Some of these results are doubtful; see the notes after them.", "structure": {"cell": {"a": 6.923}, "sites": [["Sc", "4a", 0, 0, 0], ["Mn", "4c", 0.25, 0.25, 0.25], ["Cu", "16e", 0.6244, 0.6244, 0.6244]], "relaxed_in": "r²SCAN", "starting_structure": "a calculated one from the Alexandria database"}, "values": {"magnetic_order": "ferromagnetic", "kind_of_order_is_decided_in_this_method": true, "net_moment_μB_per_formula_unit": 4.46, "magnetisation_T": 0.63, "site_moments_μB": {"Mn": 4.21, "Cu": 0.06}, "spin_polarisation_at_fermi_level_percent": -40, "list_of_orders": [{"order": "parallel spins", "energy_meV_per_magnetic_atom": 0}, {"order": "spins opposed in 1/4 of the Mn–Mn pairs at 4.90 Å and half at 6.92 Å", "energy_meV_per_magnetic_atom": 7.3}, {"order": "spins opposed in half of the Mn–Mn pairs at 4.90 Å and all at 6.92 Å", "energy_meV_per_magnetic_atom": 24}, {"order": "spins opposed in 2/3 of the Mn–Mn pairs at 4.90 Å and none at 6.92 Å", "energy_meV_per_magnetic_atom": 27}]}, "ground_state": {"method": "r²SCAN", "program": "dft", "energy_above_hull_meV_per_atom": 19}, "notes_on_the_results": {"notes": ["By their coarse meshes of k-points, the list's energies can be several meV off.", "The polarisation is averaged over about 0.1 eV, and is negative since it favours the minority spin.", "This is the lowest state found from five collinear starts. The list's distances and energies, per Mn, are from rougher runs with fewer k-points, on the structure relaxed from parallel spins. With the two compared states relaxed and with the full k-points, the best other state lies 6.7 meV per Mn higher. The list leaves out further states, from +29 up."]}}